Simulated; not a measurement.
{"formula": "Y2O3", "space_group": "Ia-3", "property": "relaxed structure and ground state", "method": {"name": "r²SCANh", "program": "dft", "in_general": "The crystal is relaxed with density functional theory in a plane-wave PAW code, using r²SCANh, a hybrid of r²SCAN with a tenth of exact exchange, with spin. DFT starts from a learned potential's guess (PET-MAD or PET-OMat) where that lies near the starting structure, and from the starting structure too where the guess goes far. A few collinear magnetic orders are tried wherever a moment survives, and the relaxation keeps the starting symmetry unless such an order lowers it. All this is at 0 K, for perfectly ordered crystals, without zero-point energy, spin–orbit coupling, a Hubbard U or long-range dispersion forces. Here r²SCAN relaxes each crystal first and searches its magnetic orders. r²SCANh then relaxes it again on a coarser k-mesh, and its energy is corrected to the usual mesh by the change that r²SCAN shows between the two. That leaves an error of about 2 meV per atom in an insulator, and up to 20 in a metal. Where both functionals give a crystal no moments and a gap of over 0.15 eV, and r²SCAN shows that the coarser mesh displaces its structure, that is corrected in the same way."}, "values": {"volume_Å3_per_atom": 14.86, "density_g_per_cm3": 5.05, "formation_energy_eV_per_atom": -3.894, "band_gap_eV": 5.48, "least_direct_gap_eV": 5.51, "magnetic_order": "none"}, "structure": {"cell": {"a": 10.594}, "sites": [["Y", "8a", 0, 0, 0], ["Y", "24d", 0.2825, 0, 0.25], ["O", "48e", 0.0984, 0.1407, 0.6299]], "relaxed_in": "r²SCANh", "starting_structure": "a measured one from the Crystallography Open Database", "before_relaxation": {"space_group": "Ia-3", "cell": {"a": 10.604}, "sites": [["Y", "8a", 0, 0, 0], ["Y", "24d", 0.2824, 0, 0.25], ["O", "48e", 0.0985, 0.1405, 0.6306]]}}, "measured": ["Measured at 295 K: a = 10.604 Å (Ferreira et al., Journal of Synchrotron Radiation, 2005; COD 1513300). The relaxed volume is 0.3% smaller. In the measured cell, the relaxed fractional coordinates put every atom within 0.01 Å of its measured place."], "notes_on_the_results": {"notes": ["Relaxed Y₂O₃: space group Ia-3, 40 atoms in the primitive cell, 14.86 Å³ per atom, 5.05 g/cm³", "Neighbours: Y1 has 6 O at 2.28 Å [YO₆ octahedron, angles 80 to 100°]. Y2 has 6 O (2 at 2.24, 2 at 2.27 and 2 at 2.33 Å). O has 4 Y at 2.24 to 2.33 Å. The shortest Y–Y distance is 3.51 Å.", "Formation energy: −3.894 eV per atom, from hcp Y (space group P6_3/mmc, ferromagnetic in the lowest state that our search found in r²SCANh, unlike the real metal; the moments lower it by about 75 meV per atom) and O₂ molecules.", "Magnetism: no moments.", "r²SCAN had relaxed the crystal to 14.93 Å³ per atom.", "Band gap (r²SCANh): 5.48 eV, indirect, from a point near k = (0.53, 0, 0) to Γ. The least direct gap is 5.51 eV, at Γ. On this structure r²SCAN's gap is 4.69 eV, and its least direct gap is 4.72 eV. Here k is in the reciprocal axes of the conventional cell."]}, "run_times": {"this_calculation": ["The learned potential PET-MAD, first guess at the structure, which DFT may not use (40 atoms): 13 s on 4 vCPUs (AMD EPYC).", "r²SCAN single point, 3 runs (40 atoms): from 9 s (2×2×2 k-mesh) to 53 s (3×3×3 k-mesh, spin-polarised) on 4 vCPUs, summing to 77 s.", "r²SCAN single point (40 atoms, 4×4×4 k-mesh): 5 s on 16 vCPUs (AMD EPYC).", "r²SCAN relaxation (40 atoms, 3×3×3 k-mesh, 4 steps): 12 s on 16 vCPUs (AMD EPYC).", "r²SCANh relaxation (40 atoms, 2×2×2 k-mesh, 4 steps): 2.8 min on 16 vCPUs (AMD EPYC).", "r²SCAN single point with band energies, 2 runs (40 atoms, 3×3×3 k-mesh): 11 s (bands at 26 k-points) and 11 s (bands at 12 k-points) on 16 vCPUs (AMD EPYC).", "r²SCANh single point with band energies (40 atoms, 2×2×2 k-mesh, bands at 1 k-point): 47 s on 16 vCPUs (AMD EPYC).", "Together these used 74 vCPU-minutes."]}}